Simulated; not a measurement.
{"formula": "Sn3Br5Cl", "space_group": "Cmmm", "property": "Bader charges", "method": {"name": "r²SCAN+rVV10, with Bader's analysis of the density", "program": "our DFT code", "known_error": "In our tests on over 100 crystals, our DFT code's and VASP's mean charges of an element differed by 0.01 e in the median, and by about 0.3 e at most, in perchlorates, where our DFT code's match a calculation with all the electrons."}, "notes": ["Sites are numbered by element in the order of the structure's list, and are given only where an element's atoms differ by 0.05 e or more.", "A Bader charge is not an oxidation state: in a salt it's usually smaller, and in an alloy it also counts how the atoms share the space.", "Our own script averages the atoms' charges, and gives any maximum of the density on a bond between two like atoms of a non-metal or metalloid to those atoms.", "The values leave out spin–orbit coupling.", "The remaining notes are on the crystal's structure and ground state.", "The gap of a halide in r²SCAN+rVV10 is typically 25 to 35% too narrow, by our tests.", "With spin–orbit coupling a gap in r²SCAN+rVV10 is usually too narrow, so it needn't be nearer the real one than the gap without."], "values": {"mean_charges_e": {"Sn": 1.24, "Br": -0.61, "Cl": -0.69}, "charges_of_unlike_sites_e": {"Sn1": 1.22, "Sn2": 1.27, "Sn3": 1.27, "Sn4": 1.22}, "mean_basin_volumes_Å3": {"Sn": 23.4, "Br": 40.8, "Cl": 34.8}}, "structure": {"cell": {"a": 9.925, "b": 29.14, "c": 4.354}, "sites": [["Sn", "2a", 0, 0, 0], ["Sn", "2c", 0.5, 0, 0.5], ["Sn", "4i", 0, 0.3399, 0], ["Sn", "4j", 0, 0.1689, 0.5], ["Br", "4g", 0.2965, 0, 0], ["Br", "4j", 0, 0.0689, 0.5], ["Br", "4j", 0, 0.271, 0.5], ["Br", "8p", 0.2031, 0.1655, 0], ["Cl", "4j", 0, 0.4034, 0.5]], "relaxed_in": "r²SCAN+rVV10", "starting_structure": "a calculated one from the Alexandria database"}, "ground_state": {"method": "r²SCAN+rVV10", "program": "our DFT code", "energy_above_hull_meV_per_atom": 72, "magnetic_order": "none"}, "run_times": {"this_property": ["Our DFT code, r²SCAN+rVV10 single point with Bader charges (18 atoms, 60 k-points): 23 s on 16 vCPUs (Intel Xeon)."]}}